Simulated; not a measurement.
{"formula": "Mg5Pd2Ag", "space_group": "Pbam", "property": "optical response and colour of a metal", "method": {"name": "r²SCAN", "program": "dft", "known_error": "In our tests on 21 metals, its reflectance near 633 nm missed the measured one by 4 percentage points in the median, but by 19 to 28 in copper, TiN and AuAl₂, and in an earlier test by 38 in VN."}, "notes": ["The spectrum is that of independent particles, without local fields or spin–orbit coupling. The free electrons' damping isn't calculated, but taken as 0.1 eV. The transitions between bands are smeared by 0.1 eV, and their lifetimes, which would smooth peaks and dips, are left out.", "A reflectance is a flat surface's at normal incidence, and the colour is that of its mirror reflection in daylight. They and ε are means over polarisations. The film is free-standing and has that mean ε, and the sunlight is AM1.5G. The sphere is far smaller than the wavelength, and a value for a range is a mean over photon energy.", "The lowest plasmon is taken as the first energy at which ε₁ rises through zero with an ε₂ under 2, or under 5 if that zero is sharp. The strongest peak of energy loss can lie far higher. Over 8 eV ε₁ often grazes zero, so the plasmon can be many eV wide, and another zero could have counted. Its energy hasn't been tested against measurement."], "structure": {"cell": {"a": 5.692, "b": 11.166, "c": 4.421}, "sites": [["Mg", "2a", 0, 0, 0], ["Mg", "4g", 0.1009, 0.2626, 0], ["Mg", "4h", 0.187, 0.6123, 0.5], ["Pd", "4h", 0.1734, 0.8638, 0.5], ["Ag", "2c", 0, 0.5, 0]], "relaxed_in": "r²SCAN", "starting_structure": "a calculated one from the Alexandria database"}, "values": {"unscreened_plasma_energy_of_free_electrons_eV": 6.23, "least_unscreened_plasma_energy_over_polarisations_eV": 5.93, "polarisation_of_plasmon_and_onset": "none, as they are those of the mean ε", "lowest_plasmon_eV": 8.72, "interband_onset_eV": null, "reflectance_percent": {"450 nm": 63, "550 nm": 76, "633 nm": 74, "650 nm": 73}, "permittivity_at_633_nm": {"ε1": -15, "ε2": 14}, "interband_ε2": {"0.5 eV": 120, "0.75 eV": 42, "1 eV": 18, "1.25 eV": 11, "1.5 eV": 12, "2 eV": 13, "3 eV": 6.3, "5 eV": 2.8}, "plasmonic_quality_−ε1/ε2_at_633_nm": 1.1, "colour_CIELAB": {"L*": 89, "a*": -4, "b*": 9, "C*": 9}, "sunlight_absorbed_by_an_opaque_piece_percent": 21, "daylight_through_a_10_nm_film_percent": 34, "width_of_hyperbolic_range_eV": 0.0, "absorption_of_a_small_sphere_in_water_um2_per_um3": {"400 to 700 nm": 24, "700 to 1350 nm": 2.9}, "mean_interband_ε2_from_800_to_2500_nm": 31}, "ground_state": {"method": "r²SCAN", "program": "dft", "energy_above_hull_meV_per_atom": 41, "magnetic_order": "none"}, "notes_on_the_results": {"notes": ["The free electrons' plasma energy is 6.23 eV (5.9 along a, 6.2 along b and 6.6 along c). With the transitions between bands, the lowest plasmon lies at 8.72 eV, where the mean ε₁ rises through zero and ε₂, with the free electrons' part, is 1.7.", "The mean ε₂ of the transitions between bands is already over 1 at 0.3 eV, the lowest energy that is looked at, so no onset is given. A clear window, in which it stays under 1 just above the plasmon, is looked for only where the plasmon lies under 5 eV.", "At 633 nm, depending on the polarisation, it reflects 76% along a, 71% along b and 75% along c, a contrast of 5 points.", "The absorption of a small sphere of it in water has no strong, clear peak between 0.5 and 5 eV, but rises to 172 μm² per μm³ by 5 eV. The sphere's plasmon needs ε₁ near −3.5 and a small ε₂."]}, "run_times": {"this_property": ["r²SCAN single point with independent-particle optics (16 atoms, 210 k-points, 105-point k-mesh for the optics, 213 bands, k·p interpolation between the k-points): 4.6 min on 4 vCPUs (Intel Xeon)."]}}